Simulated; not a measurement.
{"material": "amorphous Hf₉₃La₇ oxide", "family": "amorphous high-κ oxides", "design": {"base": "Hf", "second": "La", "second_percent": 7, "third": null, "third_percent": 0, "fourth": null, "fourth_percent": 0, "nitrogen": 0}, "nominal_atomic_percent": {"Hf": 31.37, "La": 2.36, "O": 66.27}, "method": "One cell of this glass, which learned potentials quenched from the melt and DFT then relaxed. One cell's values scatter about the glass's. Springs kept the hot anions from pairing. So fast a quench leaves more disorder than a real glass has, and the composition may really crystallise or unmix. VASP then calculated the cells in r²SCAN+rVV10 at one k-point, without spin. A cell counts as relaxed if no force is over 0.15 eV/Å. A learned potential proposes how the ions follow a strain or a field, and directions in which it slides are pinned. That can leave one cell's modulus a fifth too high. The moduli are Voigt's averages, an upper bound. Neighbours are counted within 1.32 times the cation's usual distance to its three nearest anions, and their means are over the cations. The mean bond length averages each kind of bond's median. The formation energy is from the elements' crystals and molecules, whose runs had their own cutoff and k-meshes, with no correction. The electrons' responses are plain r²SCAN's. The spectrum is of independent electrons on a finer mesh, with the empty bands raised by HSE06's shift. Tauc's line is fitted where α is 30,000 to 200,000 per cm, and no gap is given where it ends well below the cells' lowest transitions. The index is at 633 nm, from ε∞ in a finite field, with that spectrum's dispersion.", "check_against_measurements": {"summary": "Against measurements on dense films and bulk glasses of oxides and oxynitrides, this method's mean error, and its root-mean-square error in a change, were: density 1% low and 5% (45 cases); Young's modulus 18% low and 21% (29 cases); index 1% high and 3% (34 cases); dielectric constant κ 3% low and 37% (76 cases); Tauc gap 13% low and 23% (31 cases, and 1 with no value). Over amorphous materials of all sorts, they were 1% high and 2% for 50 bond lengths, and 1% high and 13% for 53 coordination numbers. No formation energy or thermal conductivity was compared.", "properties": {"density": {"bar": "met", "least_change_taken_as_resolved": "12%"}, "Young's modulus": {"bar": "missed, with an error in a change of 21% (23% among films), against a bar of 11% and 64% for predicting no change", "least_change_taken_as_resolved": "26%"}, "refractive index": {"bar": "missed, with an error in a change of 4.1% among films, against a bar of 3.5% and 19% for predicting no change", "least_change_taken_as_resolved": "7%"}, "dielectric constant κ": {"bar": "missed, with an error in a change of 37% (45% among films), against a bar of 15% and 90% for predicting no change", "least_change_taken_as_resolved": "57%"}, "Tauc gap": {"bar": "missed, with an error in a change of 23%, against a bar of 9% and 39% for predicting no change", "least_change_taken_as_resolved": "26%"}, "mean bond length": {"bar": "missed, with an error in a change of 2.7% among films, against a bar of 2% and 22% for predicting no change", "least_change_taken_as_resolved": "4%"}, "mean coordination number": {"bar": "missed, with an error in a change of 13% (15% among films), against a bar of 10% and 69% for predicting no change", "least_change_taken_as_resolved": "17%"}}}, "atoms_in_the_cell": {"Hf": 31, "La": 2, "O": 65}, "density_g_per_cm3": 9.344, "youngs_modulus_gpa": 126.238, "mean_coordination": 6.636, "mean_bond_length_angstrom": 2.146, "formation_energy_ev_per_atom": -3.725, "static_dielectric_constant": 21.081, "refractive_index": 2.103, "tauc_gap_ev": 5.282, "bulk_modulus_gpa": 98.345, "shear_modulus_gpa": 49.079, "electronic_dielectric_constant": 4.294, "hse06_gap_between_levels_at_gamma_ev": 5.187, "failures": [], "structure_from_the_learned_potential": {"cubic_cell_side_angstrom": 10.742, "positions_angstrom": {"Hf": [[3.907, 10.285, 1.603], [1.098, 6.663, 4.886], [0.879, 9.104, 1.698], [8.978, 6.245, 6.448], [5.616, 6.657, 5.723], [6.328, 5.682, 9.422], [9.053, 7.496, 3.461], [6.643, 1.598, 3.384], [0.973, 3.577, 6.916], [9.086, 2.036, 6.172], [3.877, 3.469, 7.882], [6.45, 5.36, 2.754], [3.506, 6.882, 2.804], [10.477, 9.443, 6.702], [5.85, 9.184, 3.739], [9.356, 6.256, 0.38], [7.693, 8.891, 8.898], [0.42, 0.752, 3.966], [6.905, 1.286, 9.3], [10.34, 0.692, 9.251], [0.401, 4.058, 2.995], [1.617, 1.89, 1.231], [2.89, 6.669, 7.61], [8.596, 2.697, 1.096], [6.702, 3.853, 6.51], [3.067, 9.197, 5.571], [8.633, 9.798, 1.239], [4.115, 8.01, 10.361], [2.123, 5.194, 10.401], [5.58, 0.657, 6.634], [3.569, 3.64, 4.21]], "La": [[3.013, 0.212, 8.993], [4.782, 3.285, 0.881]], "O": [[2.034, 5.21, 3.692], [1.882, 4.974, 8.262], [8.465, 8.126, 10.604], [5.935, 5.411, 0.661], [5.495, 7.072, 3.642], [3.792, 9.486, 3.721], [8.718, 4.181, 6.56], [0.873, 10.262, 8.108], [7.567, 2.543, 4.922], [3.311, 7.008, 5.288], [7.17, 3.494, 2.438], [6.406, 10.27, 8.054], [7.365, 1.914, 7.369], [2.309, 2.263, 7.701], [10.065, 7.821, 1.696], [1.492, 7.987, 6.552], [8.063, 6.285, 2.149], [10.386, 10.224, 0.283], [5.363, 8.661, 5.734], [10.281, 5.771, 3.736], [10.717, 2.781, 4.996], [10.185, 10.025, 2.94], [2.024, 2.543, 3.457], [5.934, 3.94, 8.471], [4.491, 5.588, 7.07], [3.385, 3.613, 9.873], [1.37, 10.246, 5.217], [2.413, 9.167, 0.416], [7.577, 10.419, 10.352], [6.416, 0.138, 4.846], [2.716, 4.027, 5.976], [9.733, 4.382, 1.395], [6.69, 2.394, 0.183], [5.711, 10.722, 2.369], [3.782, 6.169, 9.448], [3.486, 1.342, 0.803], [8.152, 0.974, 2.083], [7.743, 6.768, 4.9], [10.106, 7.882, 5.194], [6.996, 5.992, 7.175], [1.666, 3.928, 1.259], [6.027, 7.694, 9.343], [0.389, 6.143, 10.302], [7.696, 8.906, 2.882], [8.228, 5.469, 9.706], [9.085, 7.892, 7.617], [10.389, 2.228, 7.713], [3.326, 8.442, 8.435], [4.675, 9.982, 10.467], [4.974, 2.651, 6.172], [2.875, 6.555, 0.957], [1.171, 1.554, 10.128], [1.687, 7.883, 3.228], [1.807, 0.114, 2.382], [4.809, 2.353, 3.284], [10.515, 2.117, 2.265], [4.939, 1.599, 8.582], [9.72, 0.258, 5.459], [0.227, 5.513, 6.335], [8.926, 1.973, 9.985], [9.072, 10.356, 8.043], [5.899, 4.78, 4.815], [4.629, 8.253, 1.673], [4.33, 4.944, 2.741], [3.748, 10.694, 6.639]]}}, "structure_relaxed_by_dft": {"cubic_cell_side_angstrom": 10.678, "positions_angstrom": {"Hf": [[3.945, 10.31, 1.626], [1.111, 6.579, 4.922], [0.957, 8.993, 1.668], [8.917, 6.184, 6.433], [5.578, 6.606, 5.7], [6.18, 5.638, 9.295], [9.07, 7.442, 3.425], [6.654, 1.586, 3.343], [0.887, 3.521, 6.845], [8.979, 1.797, 6.246], [3.798, 3.444, 7.826], [6.434, 5.361, 2.732], [3.457, 6.77, 2.789], [10.419, 9.424, 6.579], [5.856, 9.124, 3.701], [9.271, 6.222, 0.329], [7.633, 8.848, 8.83], [0.424, 0.776, 3.91], [6.768, 1.329, 9.255], [10.081, 0.634, 9.23], [0.435, 4.038, 2.983], [1.577, 1.873, 1.163], [2.879, 6.652, 7.607], [8.562, 2.725, 1.079], [6.685, 3.785, 6.447], [3.029, 9.125, 5.452], [8.636, 9.772, 1.269], [4.158, 8.034, 10.333], [2.081, 5.189, 10.335], [5.478, 0.606, 6.593], [3.635, 3.567, 4.25]], "La": [[2.885, 0.199, 8.952], [4.722, 3.306, 0.886]], "O": [[2.057, 5.212, 3.663], [1.935, 4.932, 8.217], [8.368, 8.12, 10.601], [5.88, 5.432, 0.663], [5.438, 7.026, 3.623], [3.845, 9.637, 3.708], [8.678, 4.116, 6.549], [0.729, 10.123, 8.157], [7.563, 2.508, 4.909], [3.348, 6.928, 5.356], [7.159, 3.5, 2.445], [6.346, 10.222, 8.053], [7.204, 1.892, 7.308], [2.251, 2.225, 7.61], [10.16, 7.622, 1.686], [1.506, 7.953, 6.522], [8.049, 6.255, 2.113], [10.406, 10.097, 0.314], [5.344, 8.618, 5.704], [10.23, 5.684, 3.805], [10.669, 2.688, 5.029], [10.157, 9.846, 2.882], [2.026, 2.542, 3.446], [5.913, 3.813, 8.448], [4.522, 5.555, 7.156], [3.325, 3.582, 9.819], [1.333, 10.216, 5.218], [2.493, 9.249, 0.388], [7.944, 10.493, 10.082], [6.395, 0.142, 4.818], [2.664, 4.054, 5.94], [9.714, 4.397, 1.378], [6.582, 2.229, 0.325], [5.827, 10.62, 2.29], [3.811, 6.141, 9.491], [3.44, 1.349, 0.716], [8.193, 0.977, 2.063], [7.7, 6.656, 4.839], [10.051, 7.798, 5.196], [6.953, 5.928, 7.139], [1.672, 3.909, 1.24], [6.007, 7.673, 9.233], [0.34, 6.081, 10.104], [7.696, 8.822, 2.871], [8.093, 5.451, 9.625], [8.987, 7.922, 7.564], [10.301, 2.188, 7.704], [3.272, 8.398, 8.485], [4.817, 9.962, 10.428], [4.873, 2.613, 6.056], [2.679, 6.634, 0.989], [1.019, 1.54, 10.034], [1.781, 7.919, 3.383], [1.798, 0.128, 2.363], [4.784, 2.251, 3.219], [10.448, 2.125, 2.247], [4.818, 1.565, 8.479], [9.618, 0.198, 5.222], [0.22, 5.501, 6.402], [8.801, 2.157, 9.864], [8.96, 10.55, 7.635], [5.777, 4.725, 4.792], [4.566, 8.234, 1.725], [4.309, 4.867, 2.719], [3.657, 10.564, 6.618]]}}, "run_times": ["melt and quench on the learned potential PET-MAD-S 1.6 (with VASP's single points, to correct its pressure), 5 runs (98 to 101 atoms): 5,429 to 7,865 s each on 4 vCPUs (AMD EPYC, Intel Xeon).", "r²SCAN+rVV10 relaxation in VASP, 6 runs (98 to 101 atoms): 375 to 1,307 s each on 16 vCPUs (AMD EPYC, Intel Xeon).", "r²SCAN response to a field in VASP, 4 runs (98 to 101 atoms): 1,708 to 3,532 s each on 16 vCPUs (AMD EPYC).", "r²SCAN+rVV10 force constants in VASP, 4 runs (98 to 101 atoms): 823 to 1,773 s each on 16 vCPUs (AMD EPYC, Intel Xeon).", "r²SCAN+rVV10 elastic constants in VASP, with no result: 1,615 s on 16 vCPUs (AMD EPYC).", "HSE06 levels in VASP, 4 runs (98 to 101 atoms): 257 to 376 s each on 16 vCPUs (AMD EPYC, Intel Xeon).", "r²SCAN optical spectrum in VASP, 4 runs (98 to 101 atoms): 678 to 1,251 s each on 16 vCPUs (AMD EPYC, Intel Xeon).", "r²SCAN+rVV10 elastic constants in VASP, 5 runs (98 to 101 atoms): 1,070 to 2,668 s each on 16 vCPUs (AMD EPYC, Intel Xeon).", "melt and quench on the learned potential PET-MAD-S 1.6 (100 atoms): 3,778 s on 4 vCPUs (Intel Xeon)."]}